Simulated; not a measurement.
{"formula": "CuZn3InS5", "space_group": "P1", "property": "second-order optical susceptibility", "method": {"name": "r²SCAN perturbation theory to third order, for the electrons at low frequency with the ions held", "program": "The DFT code, with our own scripts for the figures over directions", "known_error": "In our tests on CdTe, ZnGeP₂, GaAs and ZnO, whose gaps in r²SCAN are under 1.5 eV, the largest entries were 1.2, 1.2, 1.35 and 3.2 times those measured with infrared light (ZnO's by Zu et al., arXiv:2304.14532), and a smaller entry was far rougher."}, "notes": ["The response has local fields but no excitons, and keeps r²SCAN's own gap, which is about 1.3 eV on its k-mesh, though a mesh can miss the band edges.", "d is half of χ⁽²⁾, in Voigt's notation with x along a, y along b and z normal to both. Symmetry, and Kleinman's at low frequency, gives the entries that aren't listed, and all change sign in the inverted crystal.", "A powder's d is Kurtz and Perry's root mean square over orientations, which ignores phase matching. The largest d is a size, without its sign.", "Copper's filled 3d levels lie too high in r²SCAN, which often makes the gap far too narrow, so the electrons' response may be several times too large.", "The remaining notes are on the crystal's structure and ground state.", "r²SCAN puts Cu's and Ag's filled d levels too high, so such a compound's gap is typically 0.6 to 1.1 eV too narrow, and can close."], "values": {"powder_d_pm_per_V": 5.34, "largest_d_with_pump_and_harmonic_polarised_alike_pm_per_V": 8.58, "light_polarised_for_that_d": "at θ = 75° from z and φ = 6° from x", "d_pm_per_V": {"d11": 7.09, "d32": -6.24, "d31": 3.1, "d33": -1.99, "d16": 1.32, "d13": -1.1, "d12": -0.69, "d22": -0.58, "d14": 0.14, "d23": 0.0}, "refractive_indices_for_light_polarised": {"at θ = 86° from z and φ = 87° from x": 2.478, "at θ = 5° from z and φ = −52° from x": 2.487, "at θ = 87° from z and φ = 177° from x": 2.522}, "miller_ratio_pm_per_V": 0.037}, "structure": {"cell": {"a": 6.321, "b": 6.658, "c": 10.172, "alpha": 109.11, "beta": 90.02, "gamma": 89.97}, "sites": [["Cu", "1a", 0, 0, 0], ["Cu", "1a", 0.4993, 0.8712, 0.3973], ["Zn", "1a", 0.0033, 0.2028, 0.4015], ["Zn", "1a", 0.4972, 0.265, 0.2067], ["Zn", "1a", 0.496, 0.4629, 0.5892], ["Zn", "1a", 0.4987, 0.6697, 0.0017], ["Zn", "1a", 0.9903, 0.4022, 0.7944], ["Zn", "1a", 0.9972, 0.7995, 0.598], ["In", "1a", 0.499, 0.0616, 0.7994], ["In", "1a", 0.9978, 0.5984, 0.1997], ["S", "1a", 0.3627, 0.9988, 0.0099], ["S", "1a", 0.3657, 0.4143, 0.7971], ["S", "1a", 0.3674, 0.7907, 0.5868], ["S", "1a", 0.3694, 0.1957, 0.3999], ["S", "1a", 0.3907, 0.6001, 0.2006], ["S", "1a", 0.8624, 0.88, 0.4077], ["S", "1a", 0.8675, 0.2478, 0.1984], ["S", "1a", 0.8677, 0.6714, 0.9895], ["S", "1a", 0.8672, 0.4698, 0.5974], ["S", "1a", 0.8913, 0.0678, 0.8014]], "relaxed_in": "r²SCAN", "starting_structure": "a calculated one from the Materials Project"}, "ground_state": {"method": "r²SCAN", "program": "dft", "energy_above_hull_meV_per_atom": 11, "magnetic_order": "none"}, "notes_on_the_results": {"notes": ["Miller's ratio is the powder's d over the cube of the mean linear susceptibility. The run bounds its own numerical error at 0.01 pm/V in an entry of d."]}, "run_times": {"this_property": ["r²SCAN DFPT Raman tensors and χ⁽²⁾ with their ground state (20 atoms, 48 k-points, 168-point k-mesh for the density and further k-points of its own for the field's response): 33 min on 16 vCPUs (AMD EPYC)."]}}